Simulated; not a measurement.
{"formula": "Sr2PtCu2", "space_group": "Immm", "property": "optical response and colour of a metal", "method": {"name": "r²SCAN", "program": "dft", "known_error": "In our tests on 21 metals, its reflectance near 633 nm missed the measured one by 4 percentage points in the median, but by 19 to 28 in copper, TiN and AuAl₂, and in an earlier test by 38 in VN."}, "notes": ["The spectrum is that of independent particles, without local fields or spin–orbit coupling. The free electrons' damping isn't calculated, but taken as 0.1 eV. The transitions between bands are smeared by 0.1 eV, and their lifetimes, which would smooth peaks and dips, are left out.", "A reflectance is a flat surface's at normal incidence, and the colour is that of its mirror reflection in daylight. They and ε are means over polarisations. The film is free-standing and has that mean ε, and the sunlight is AM1.5G. The sphere is far smaller than the wavelength, and a value for a range is a mean over photon energy.", "r²SCAN puts the filled d bands of Cu too high, so any transitions from them begin too low, in a true metal by some tenths of an eV.", "The lowest plasmon is taken as the first energy at which ε₁ rises through zero with an ε₂ under 2, or under 5 if that zero is sharp. The strongest peak of energy loss can lie far higher."], "values": {"unscreened_plasma_energy_of_free_electrons_eV": 4.23, "least_unscreened_plasma_energy_over_polarisations_eV": 2.98, "polarisation_of_plasmon_and_onset": "along a", "lowest_plasmon_eV": 6.61, "interband_onset_eV": null, "reflectance_percent": {"450 nm": 43, "550 nm": 43, "633 nm": 47, "650 nm": 48}, "permittivity_at_633_nm": {"ε1": -2.0, "ε2": 8.9}, "interband_ε2": {"0.5 eV": 49, "0.75 eV": 29, "1 eV": 14, "1.25 eV": 12, "1.5 eV": 14, "2 eV": 8.5, "3 eV": 9.0, "5 eV": 4.7}, "plasmonic_quality_−ε1/ε2_at_633_nm": 0.22, "colour_CIELAB": {"L*": 72, "a*": 3, "b*": 0, "C*": 3}, "sunlight_absorbed_by_an_opaque_piece_percent": 47, "daylight_through_a_10_nm_film_percent": 44, "width_of_hyperbolic_range_eV": 0.0, "absorption_of_a_small_sphere_in_water_um2_per_um3": {"400 to 700 nm": 22, "700 to 1350 nm": 9.1}, "mean_interband_ε2_from_800_to_2500_nm": 21}, "structure": {"cell": {"a": 4.685, "b": 5.081, "c": 9.416}, "sites": [["Sr", "4i", 0, 0, 0.3116], ["Pt", "2b", 0, 0.5, 0.5], ["Cu", "4g", 0, 0.244, 0]], "relaxed_in": "r²SCAN", "starting_structure": "a calculated one from the Alexandria database"}, "ground_state": {"method": "r²SCAN", "program": "dft", "energy_above_hull_meV_per_atom": 66, "magnetic_order": "none"}, "notes_on_the_results": {"notes": ["The free electrons' plasma energy is 4.23 eV (5.1 along a, 4.3 along b and 3.0 along c). The plasmon is given for light polarised along a, where the crystal conducts best. That polarisation's ε₁ first rises through zero at 4.00 eV, but with an ε₂ of 5.7 that is too damped to count as a plasmon. The lowest zero that is sharp, or has little loss, is the plasmon at 6.61 eV. By axis, the lowest plasmons are: 6.61 eV (a zero at 4.00 eV is too damped) along a, none under 8 eV (a zero at 1.20 eV is too damped) along b and none under 8 eV (a zero at 1.33 eV is too damped) along c.", "For light polarised along a, the ε₂ of the transitions between bands is already over 1 at 0.3 eV, the lowest energy that is looked at, so no onset is given. A clear window, in which it stays under 1 just above the plasmon, is looked for only where the plasmon lies under 5 eV.", "At 633 nm, by axis, ε is −6.9 + 8.8i along a, −4.2 + 13i along b and 5.2 + 5.4i along c. Depending on the polarisation, it reflects 61% along a, 54% along b and 26% along c, a contrast of 36 points by the unrounded values.", "The absorption of a small sphere of it in water has no strong, clear peak between 0.5 and 5 eV, but rises to 88 μm² per μm³ by 5 eV. The sphere's plasmon needs ε₁ near −3.5 and a small ε₂.", "From 1.21 eV to 4.39 eV, ε₁ is negative for one polarisation and positive for another, and that is the widest of several such stretches. But to count as hyperbolic it has to be larger in size than ε₂ in both, and no such range is 0.05 eV wide. Within that stretch it comes nearest at 1.89 eV, where ε is −8.3 + 8.9i along a, −5.2 + 14i along b and 4.9 + 5.4i along c."]}, "run_times": {"this_property": ["r²SCAN single point with independent-particle optics (5 atoms, 600 k-points, 87 bands, k·p interpolation between the k-points): 46 s on 4 vCPUs (AMD EPYC)."]}}